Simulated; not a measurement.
{"formula": "Cs2IrBr2F4", "space_group": "I4/mmm", "property": "relaxed structure and formation energy", "method": {"name": "r²SCAN+rVV10", "program": "Our DFT code, and our DFT code for spin–orbit coupling, in r²SCAN's locally collinear form"}, "notes": ["The values with spin–orbit coupling rest on a further run, with no atom moved and the spins started along c. All the others leave it out. In our tests on six compounds, our DFT code and VASP differed by 0.01 eV per atom on average in the coupling's effect on the formation energy.", "The hull is built from a list of measured and predicted phases of these elements, in the same method. Most of those were relaxed by a learned potential and then loosely by DFT, which in a few left the potential's cell as it was.", "In our tests the cohesive energies of 22 transition metals missed by 0.4 eV per atom on average, and a compound carries its elements' errors in proportion.", "The formation energy is relative to bcc Cs, fcc Ir, solid Br₂ and F₂ molecules.", "Our list of phases has no other structure of this formula, so none was compared.", "Without a U, the gap in r²SCAN+rVV10 of a compound with moments on an open d shell can be several times too narrow.", "The magnetic orders were compared without spin–orbit coupling, which is strong on Ir, and can change which is lowest.", "r²SCAN+rVV10 can choose the wrong magnetic order, or give one to a crystal that really has none."], "caution": "Some of these results are doubtful; see the notes after them.", "structure": {"cell": {"a": 7.114, "c": 8.395}, "sites": [["Cs", "4d", 0, 0.5, 0.25], ["Ir", "2a", 0, 0, 0], ["Br", "4e", 0, 0, 0.296], ["F", "8h", 0.1926, 0.1926, 0]], "relaxed_in": "r²SCAN+rVV10", "before_relaxation": {"source": "a calculated one, made by putting other elements into a structure from the Materials Project or the Crystallography Open Database and relaxing it with the learned potential PET-OMat", "space_group": "I4/mmm", "cell": {"a": 7.364, "c": 9.143}, "sites": [["Cs", "4d", 0, 0.5, 0.25], ["Ir", "2a", 0, 0, 0], ["Br", "4e", 0, 0, 0.2745], ["F", "8h", 0.1886, 0.1886, 0]]}}, "values": {"formation_energy_eV_per_atom": -2.023, "energy_above_hull_meV_per_atom": 21, "cohesive_energy_eV_per_atom": 3.76, "band_gap_eV": 0.53, "gap_is_direct": true, "least_direct_gap_eV": 0.53, "density_g_per_cm3": 5.42, "volume_Å3_per_atom": 23.6, "magnetic_order": "ferromagnetic", "kind_of_order_is_decided_in_this_method": false, "net_moment_μB_per_formula_unit": 1.0, "formation_energy_with_spin_orbit_eV_per_atom": -2.042, "band_gap_with_spin_orbit_eV": 0.5, "dimensions_of_bonding": 3, "is_polar": false, "nearest_neighbours_Å": {"Ir–F": 1.94, "Ir–Br": 2.48, "Cs–F": 3.33}, "neighbours": {"Cs": "8 F at 3.33 Å and 4 Br at 3.58 Å", "Ir": "4 F at 1.94 Å and 2 Br at 2.48 Å [IrF₄Br₂ octahedron]", "Br": "1 Ir at 2.48 Å and 4 Cs at 3.58 Å", "F": "1 Ir at 1.94 Å and 4 Cs at 3.33 Å"}, "lowest_mixture_of_other_formulas": [{"formula": "Cs2IrF6", "space_group": "P-3m1", "share_of_atoms": 0.667, "formation_energy_eV_per_atom": -2.482, "structure_is_from": "the Materials Project"}, {"formula": "Cs2IrBr6", "space_group": "Fm-3m", "share_of_atoms": 0.333, "formation_energy_eV_per_atom": -1.167, "structure_is_by_analogy": true}], "energy_above_that_mixture_meV_per_atom": 21}, "notes_on_the_results": {"notes": ["DFT reaches this structure both by itself and after a learned potential has taken the relaxation's first steps. No distortion of lower symmetry was looked for, except any that an order of spins or orbitals brings, so the crystal may be unstable against one.", "The lowest orders that were compared lie within 1 meV per magnetic atom of each other, so in this method the crystal would order only below about 10 K, if at all, unless other pairs of spins couple more strongly.", "The magnetic order is undecided, since the lowest states are too close to rank with confidence.", "The gap depends on the order: in r²SCAN+rVV10 and on the same k-points, another state, with opposed spins and no net moment, has a gap that is 0.09 eV wider.", "The band gap is direct, at the zone-boundary point k = (0, 0, 1). Both edges of the gap belong to the minority spin. Here k is in the reciprocal axes of the conventional cell.", "Spin–orbit coupling takes its largest spin moment from 0.53 to 0.25 μB.", "The two runs' gaps are 0.53 eV with the coupling and 0.56 eV without it, and the gap that is given adds that change to the ground state's own.", "With spin–orbit coupling, Ir's spin density can point many ways within each atom, and r²SCAN has no unique form for that. The run with it takes the locally collinear form, which follows the spin's direction at each point. The gap and Ir's spin can depend strongly on that choice, and on the code. The projected form, which is our DFT code's default and takes only the spin along one axis, tends to give narrower gaps, and the multicollinear form wider ones. None is known to be the most accurate. We haven't tested this form's energies or densities of states against another code."], "on_the_method": {"known_error": "On compounds with a large volume per atom in our tests, it missed measured formation enthalpies by 0.06 eV per atom and volumes by 1.7% on average. Its competing phases and elements may have used any of our builds. Put on one zero, their energies agreed within 0.13 meV per atom in nine of ten, but about one magnetic run in fifty ended in another state."}}, "run_times": {"relaxation_and_ground_state": ["Our DFT code, r²SCAN+rVV10 single point, 14 runs: from 8 s (9 atoms, 75 k-points, light settings) to 27 s (9 atoms, 6×6×6 k-mesh, spin-polarised) on 4 vCPUs (Intel Xeon), summing to 3.5 min.", "Our DFT code, r²SCAN+rVV10 single point, 4 runs (18 atoms, spin-polarised): from 5 s (48 k-points, light settings) to 19 s (108 k-points) on 16 vCPUs, summing to 41 s.", "Our DFT code, r²SCAN+rVV10 relaxation, 3 runs (9 atoms, spin-polarised, 5 steps): from 7 s (75 k-points) to 17 s (5×5×5 k-mesh) on 16 vCPUs (Intel Xeon), summing to 32 s.", "Our DFT code, r²SCAN+rVV10 single point with band energies (9 atoms, 6×6×6 k-mesh, bands at 59 k-points, spin-polarised): 15 s on 16 vCPUs (Intel Xeon).", "Our DFT code, r²SCAN+rVV10 single point with band energies (9 atoms, 6×6×6 k-mesh, bands at 3 k-points, spin-polarised): 20 s on 4 vCPUs (Intel Xeon).", "Our DFT code, r²SCAN+rVV10 single point with band energies (9 atoms, 75 k-points, bands at 7 k-points, spin-polarised): 20 s on 4 vCPUs (Intel Xeon).", "Our DFT code, r²SCAN+rVV10+SOC single point with band energies (9 atoms, 75 k-points, bands at 7 k-points, with a search for the band edges over many further k-points): 59 s on 4 vCPUs (Intel Xeon).", "Together these used 44 vCPU-minutes."]}}